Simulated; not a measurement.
{"formula": "Sc2ZrFe4Ge4", "space_group": "Immm", "property": "magnetic ground state among collinear orders", "method": {"name": "r²SCAN", "program": "dft", "known_error": "On metals of V to Ni other than oxides and halides in our tests, it told rightly whether a magnet has a net moment or is an antiferromagnet in 82 of 96, made strong magnets' net moments 14% too large on average, and gave moments to 13 of 22 that have no magnetic order. Its competing phases and elements may have used any of our builds. Put on one zero, their energies agreed within 0.13 meV per atom in nine of ten, but about one magnetic run in fifty ended in another state."}, "notes": ["The moments are spins alone, and a site's is that within a sphere whose radius is about 0.4 of its atom's shortest bond.", "r²SCAN puts the magnetic metals Cr, Fe and Co too low in energy beside many of their compounds, so one that has been made can seem unstable, most of all where that element is among its competing phases.", "Plain r²SCAN's moments in the antiferromagnetic metals that we tested were about right where the measured ones are large, but 1 to 2 μB too high where those are about 2 μB or less. Plain r²SCAN also gives moments, small or large, to many metals that have no magnetic order."], "caution": "Some of these results are doubtful; see the notes after them.", "structure": {"cell": {"a": 3.983, "b": 6.697, "c": 12.986}, "sites": [["Sc", "4i", 0, 0, 0.376], ["Zr", "2b", 0, 0.5, 0.5], ["Fe", "8l", 0, 0.1803, 0.1754], ["Ge", "4g", 0, 0.303, 0], ["Ge", "4j", 0.5, 0, 0.2261]], "relaxed_in": "r²SCAN", "starting_structure": "a calculated one from the Open Quantum Materials Database"}, "values": {"magnetic_order": "antiferromagnetic", "kind_of_order_is_decided_in_this_method": true, "net_moment_μB_per_formula_unit": 0.0, "site_moments_μB": {"Sc": [0.04, -0.04], "Fe": [2.54, -2.54]}, "list_of_orders": [{"order": "parallel spins", "energy_meV_per_magnetic_atom": 0}, {"order": "the ground state's order (spins opposed in none of the Fe–Fe pairs at 2.53 Å, half at 2.82 Å, all at 4.27 Å, none at 4.65 Å and all at 4.69 Å)", "energy_meV_per_magnetic_atom": 8.5}, {"order": "spins opposed in none of the Fe–Fe pairs at 2.53 Å, none at 2.82 Å, none at 4.27 Å, all at 4.65 Å and none at 4.69 Å", "energy_meV_per_magnetic_atom": 19.7}, {"order": "spins opposed in none of the Fe–Fe pairs at 2.53 Å, half at 2.82 Å, all at 4.27 Å, all at 4.65 Å and all at 4.69 Å", "energy_meV_per_magnetic_atom": 28}, {"order": "spins opposed in all of the Fe–Fe pairs at 2.53 Å, none at 2.82 Å, all at 4.27 Å, all at 4.65 Å and all at 4.69 Å", "energy_meV_per_magnetic_atom": 93}]}, "ground_state": {"method": "r²SCAN", "program": "dft", "energy_above_hull_meV_per_atom": 42}, "notes_on_the_results": {"notes": ["By their coarse meshes of k-points, the list's energies can be several meV off.", "Spins are parallel out to 2.41 Å, and opposed in half of the Fe–Fe pairs at 2.93 Å and in all at 3.98 Å. The spins form (110) layers 1.2 to 2.2 Å apart, two up and two down.", "This is the lowest state found from 18 collinear starts. The list's distances and energies, per Fe, are from rougher runs with fewer k-points, on the structure relaxed from parallel spins. With the two compared states relaxed and with the full k-points, this state lies 16.1 meV per Fe below parallel spins. The list leaves out further states, from +36 up.", "In its magnetic order, a distortion shifts atoms by up to 0.02 Å, which is averaged out in the structure that is given."]}}